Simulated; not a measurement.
{"formula": "SbSe2", "space_group": "C2/m", "property": "point defect", "of": {"defect": "O on Se's site", "site": ["Se", "4i", 0.3463, 0, 0.3961]}, "method": {"name": "HSE06 supercell at one k-point, with the atoms held where r²SCAN+rVV10 left them after a search in PBEsol, and corrected for its size", "program": "VASP 6.6.1, with our DFT code for the band gap and the permittivities, and pydefect 0.10.1 for the correction"}, "notes": ["Charges from +2 to −2 were calculated, in a supercell of 48 atoms whose images lie 11.3 Å apart. There, at one mean-value k-point, away from Γ, VASP relaxed 18 defect structures with PBEsol, and then, with r²SCAN+rVV10, the best at each charge that the defect held. A relaxation stops, often at its first step in the second functional, once it is predicted to gain under 4 meV more in the first or 8 meV in the second, and that gain is counted. One that runs out of steps may have up to 50 meV left. The size correction (after Kumagai and Oba) uses a static permittivity of 9 to over 200 by axis. Of two sites it is on the one that is lowest at a charge of 0, by 0.69 eV in PBEsol. Its other charges were started only there, and on another site its levels may differ.", "An electron that might trap itself beside it wasn't sought. Only the nearest neighbours are listed, so longer bonds may be left out.", "The remaining notes are on the crystal's structure and ground state.", "Without spin–orbit coupling, a narrow gap in r²SCAN+rVV10 of a compound of Sb, Te, Hg or Tl can be too wide as well as too narrow."], "caution": "The crystal's structure or ground state is in some doubt; see the notes after the results.", "structure": {"cell": {"a": 11.287, "b": 4.031, "c": 7.951, "beta": 109.73}, "sites": [["Sb", "4i", 0.1056, 0, 0.3264], ["Se", "4i", 0.3463, 0, 0.3961], ["Se", "4i", 0.389, 0, 0.927]], "relaxed_in": "r²SCAN+rVV10", "starting_structure": "a calculated one from the Alexandria database"}, "values": {"host_band_gap_eV": 1.21, "stable_charges": [0], "transition_levels": []}, "ground_state": {"method": "r²SCAN+rVV10", "program": "our DFT code", "energy_above_hull_meV_per_atom": 10, "magnetic_order": "none"}, "notes_on_the_results": {"notes": ["VASP then ran HSE06 on two of the defect's structures and on the perfect cell, with the atoms held. Those are the states that were stable in r²SCAN or might become so, and the hybrid hasn't tested any other charge. The valence-band top is the perfect cell's highest level, moved by r²SCAN's step from its k-point to the true top, and the gap of 1.2 eV is HSE06's by our DFT code. These values leave out spin–orbit coupling, which narrows the ground state's gap by 0.07 eV.", "The defect is neutral at every Fermi level, with no level found in the gap. No positive state was found to be stable in the gap. No negative state was found to be stable in the gap (though the crossing (0/−2) lies only 0.08 eV inside the conduction band).", "Counting from the valence-band top, the study from r²SCAN+rVV10's energies, in the same gap, has no level in the gap.", "At a charge of 0, it has 3 Sb at 2.02 to 2.38 Å, where Se had 3 Sb at 2.58 to 2.90 Å, and lies 0.8 Å off the site.", "The remaining notes are on the crystal's structure and ground state.", "The crystal lies 10 meV per atom above another structure of this formula, one built by analogy with a form of BiSe₂, in space group C2/m too but with its atoms arranged differently."], "on_the_method": {"known_error": "This sort of defect wasn't checked systematically, but donors' levels deeper than 0.1 eV were 0.3 eV from measured ones on average, and anion vacancies' 0.5 eV."}}, "run_times": {"this_property": ["Our DFT code, r²SCAN single point, 2 runs (6 atoms): 6 s (60 k-points) and 11 s (240 k-points) on 4 vCPUs (AMD EPYC).", "Our DFT code, r²SCAN single point with band energies, 5 runs (6 atoms, 60 k-points): from 6 s (bands at 11 k-points) to 11 s (bands at 114 k-points) on 4 vCPUs (AMD EPYC), summing to 42 s.", "Our DFT code, HSE06 single point with band energies (6 atoms, 108 k-points, bands at 7 k-points): 2.0 min on 16 vCPUs (AMD EPYC).", "Our DFT code, r²SCAN single point with band energies (6 atoms, 144 k-points, bands at 4 k-points): 7 s on 4 vCPUs (AMD EPYC).", "Our DFT code, r²SCAN DFPT Γ-point phonons, permittivity and Born charges with their ground state (6 atoms, 144 k-points, 450-point k-mesh for the density and further k-points of its own for the field's response): 95 s on 16 vCPUs (AMD EPYC).", "Our DFT code, r²SCAN DFPT Γ-point phonons with their ground state (6 atoms, 576 k-points): 47 s on 16 vCPUs (AMD EPYC).", "pydefect, finite-size charge corrections, 18 runs: 2 to 4 s each on 4 vCPUs, summing to 54 s.", "Its runs, timed or not, include those on the perfect crystal, and the semilocal search for the defect's structures."]}}